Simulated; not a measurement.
{"formula": "Li3NbO4", "space_group": "I-43m", "property": "point defect", "of": {"defect": "interstitial H"}, "method": {"name": "DD-RSH-CAM supercell at one k-point, with the atoms relaxed from where r²SCAN left them after a search in PBEsol, and corrected for its size, with r²SCAN's changes of energy in a larger supercell of 256 atoms", "program": "VASP 6.6.1, with our DFT code for the band gap and the permittivities, and pydefect 0.10.1 for the correction", "known_error": "Hydrogen's levels were 0.13 eV from measured ones on average in eight semiconductors, though in wide gaps it came out deep where a shallow state is also seen; those tests had no larger supercell and no relaxation in the hybrid."}, "notes": ["VASP then relaxed the perfect cell and four of the defect's structures in DD-RSH-CAM, on the same lattice. The perfect cell's atoms moved by up to 0.04 Å, which gained 0.83 eV, and the defect's structures were given the same moves beforehand. The valence-band top is the perfect cell's highest level, moved by r²SCAN's step from its k-point to the true top. The gap of 7.37 eV is DD-RSH-CAM's by our DFT code on r²SCAN's structure, plus the 0.30 eV by which relaxing widened it at the cell's k-point. DD-RSH-CAM's share of exact exchange falls from 100% at short range to 27% at long range, which is the inverse of the crystal's electronic permittivity, and is half way between at 0.3 Å. Where a band edge is made of d levels whose shell isn't full, DD-RSH-CAM's gap can be far too wide: by 1 to 3 eV in the monoxides from MnO to NiO (Liu et al., 2020, J. Phys.: Condens. Matter 32, 015502). In our tests it is 0.7 eV too wide in TiO₂, whose shell is empty, and in LiCoO₂, whose cobalt has no moment, it is 6.5 eV where HSE06 gives 4.2.", "Only its likeliest places were calculated, so a lower one may have been missed. Only the nearest neighbours are listed, so longer bonds may be left out.", "The remaining notes are on the crystal's structure and ground state.", "In a wide-gap oxide of Ti, V, Nb, Ta, Mo or W, the gap in r²SCAN is typically 0 to 15% below the measured edge of absorption, by our tests."], "caution": "Some of these results are doubtful; see the notes after them.", "values": {"host_band_gap_eV": 7.37, "stable_charges": [1, 0, -1], "transition_levels": [{"charges": "+1/0", "above_valence_band_eV": 5.63, "below_conduction_band_eV": 1.74}, {"charges": "0/-1", "above_valence_band_eV": 6.08, "below_conduction_band_eV": 1.29}], "capture_of_a_carrier": {"charge_before": 0, "captures": "hole", "zero_phonon_line_eV": 5.63, "relaxation_energy_eV": 1.48, "mean_phonon_energy_meV": null, "huang_rhys_factor": null, "classical_barrier_to_nonradiative_capture_eV": null, "emission_peak_if_radiative_eV": 4.15, "emission_width_at_300_K_eV": 0.84}}, "structure": {"cell": {"a": 8.397}, "sites": [["Li", "24g", 0.1211, 0.1211, 0.3937], ["Nb", "8c", 0.3594, 0.3594, 0.3594], ["O", "8c", 0.1134, 0.1134, 0.1134], ["O", "24g", 0.123, 0.123, 0.6372]], "relaxed_in": "r²SCAN", "starting_structure": "a measured one from the Crystallography Open Database"}, "ground_state": {"method": "r²SCAN", "program": "our DFT code", "energy_above_hull_meV_per_atom": 0, "magnetic_order": "none"}, "notes_on_the_results": {"notes": ["Charges from +1 to −1 were calculated, in a supercell of 128 atoms whose images lie 11.9 Å apart. There, at one mean-value k-point, away from Γ, VASP relaxed 23 defect structures with PBEsol, and then, with r²SCAN, the best at each charge that the defect held. A relaxation stops, often at its first step in the second functional, once it is predicted to gain under 4 meV more in the first or 8 meV in the second, and that gain is counted. One that runs out of steps may have up to 50 meV left. The size correction (after Kumagai and Oba) uses a static permittivity of 17.3.", "With r²SCAN, VASP also relaxed the states that are stable or nearly so in a larger supercell, of 256 atoms whose images lie 14.5 Å apart, and corrected them likewise. That changed their energies by −0.02 eV at +1, +0.02 eV at 0 and −0.02 eV at −1. DD-RSH-CAM wasn't run in that cell, and its energies at those charges are given the same changes.", "As the Fermi level rises through the gap, the defect's charge goes from +1 to 0, then −1. (+1/0) lies 5.63 eV above the valence-band top and 1.74 eV below the conduction-band bottom. (0/−1) lies 6.08 eV above the valence-band top and 1.29 eV below the conduction-band bottom.", "Counting from the valence-band top, the study from r²SCAN's energies, in HSE06's gap of 5.5 eV, has (+1/−1) at 4.61 eV. That puts (+1/−1) 0.90 eV below HSE06's conduction-band bottom.", "At a charge of +1, it has 1 O at 0.95 Å. At a charge of 0, with one unpaired electron and 85% of the atoms' spin on one Nb, it has 1 O at 0.96 Å. At a charge of −1, it has 2 Nb at 1.79 Å, 2 Li at 1.96 Å and 4 O at 1.96 to 2.05 Å.", "The defect's own relaxation in DD-RSH-CAM gained 0.07 eV at +1, 0.21 eV at 0 and 0.03 eV at −1.", "From H₂ gas at 1000 K and 1 bar, whatever else that would form, H⁺ costs −3.50 eV with the Fermi level at the valence-band top.", "At a charge of 0 the defect can capture a hole from the valence-band top, which frees 5.63 eV. The atoms then rearrange, by 4.4 amu^½ Å in mass-weighted distance, and give 1.48 eV to phonons, so the emission peaks at 4.15 eV. Of that relaxation, 0.37 eV is the correction for the cell's size, mostly for the ions' polarisation beyond it. The motion and its forces are only those within the cell. An atom moves by 1.5 Å or more, so that distance is too long if a like site lies nearer. By the forces that set off that motion, the phonons' mean energy is 78 meV, and so the Huang–Rhys factor is 19. That makes the band 0.80 eV wide at half its height in the cold, and 0.84 eV at 300 K. The two states' parabolas cross 2.9 eV up, which is the classical barrier to capture without light. Any error in DD-RSH-CAM's gap passes into these energies. One pair of parabolas doesn't describe so long a move, so the phonons' energy, the Huang–Rhys factor and the barrier can't be trusted. This hybrid's light wasn't checked against measurement."]}, "run_times": {"this_property": ["Our DFT code, r²SCAN DFPT permittivity and Born charges with their ground state (32 atoms, 32 k-points, further k-points of its own for the field's response): 14 s on 16 vCPUs (AMD EPYC).", "Our DFT code, RPA@r²SCAN dielectric matrix at one q-point with its ground state (32 atoms, 2 k-points, 1,235 empty bands, 150 eV screening cutoff): 16 s on 16 vCPUs (AMD EPYC).", "Our DFT code, DD-RSH-CAM single point (32 atoms, 3×3×3 k-mesh): 17 s on 16 vCPUs (AMD EPYC 9R45).", "Our DFT code, DD-RSH-CAM's screened stand-in single point with band energies (32 atoms, 3×3×3 k-mesh, bands at 3 k-points): 40 s on 16 vCPUs (AMD EPYC 9R45).", "Our DFT code, r²SCAN single point (32 atoms, 32 k-points): 11 s on 4 vCPUs (AMD EPYC).", "Our DFT code, HSE06 single point with band energies (32 atoms, 3×3×3 k-mesh, bands at 3 k-points): 59 s on 16 vCPUs (AMD EPYC).", "Our DFT code, r²SCAN single point with band energies (32 atoms, 4×4×4 k-mesh, bands at 4 k-points): 7 s on 4 vCPUs (AMD EPYC).", "Our DFT code, r²SCAN DFPT Γ-point phonons, permittivity and Born charges with their ground state (32 atoms, 32 k-points, further k-points of its own for the field's response): 29 s on 16 vCPUs (AMD EPYC).", "pydefect, finite-size charge corrections, 35 runs: 1 to 4 s each on 4 vCPUs (AMD EPYC), summing to 84 s.", "Its runs, timed or not, include those on the perfect crystal, and the semilocal search for the defect's structures."]}}